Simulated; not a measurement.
{"material": "amorphous Ti₃₇Hf₃₆Al₂₇ oxide", "family": "amorphous high-κ oxides", "design": {"base": "Hf", "second": "Al", "second_percent": 27, "third": "Ti", "third_percent": 37, "fourth": null, "fourth_percent": 0, "nitrogen": 0}, "nominal_atomic_percent": {"Al": 9.42, "Hf": 12.57, "O": 65.1, "Ti": 12.91}, "method": "One cell of this glass, which learned potentials quenched from the melt and DFT then relaxed. One cell's values scatter about the glass's. Springs kept the hot anions from pairing. So fast a quench leaves more disorder than a real glass has, and the composition may really crystallise or unmix. VASP then calculated the cells in r²SCAN+rVV10 at one k-point, without spin. A cell counts as relaxed if no force is over 0.15 eV/Å. A learned potential proposes how the ions follow a strain or a field, and directions in which it slides are pinned. That can leave one cell's modulus a fifth too high. The moduli are Voigt's averages, an upper bound. Neighbours are counted within 1.32 times the cation's usual distance to its three nearest anions, and their means are over the cations. The mean bond length averages each kind of bond's median. The formation energy is from the elements' crystals and molecules, whose runs had their own cutoff and k-meshes, with no correction. The electrons' responses are plain r²SCAN's. The spectrum is of independent electrons on a finer mesh, with the empty bands raised by HSE06's shift. Tauc's line is fitted where α is 30,000 to 200,000 per cm, and no gap is given where it ends well below the cells' lowest transitions. The index is at 633 nm, from ε∞ in a finite field, with that spectrum's dispersion.", "check_against_measurements": {"summary": "Against measurements on dense films and bulk glasses of oxides and oxynitrides, this method's mean error, and its root-mean-square error in a change, were: density 1% low and 5% (45 cases); Young's modulus 18% low and 21% (29 cases); index 1% high and 3% (34 cases); dielectric constant κ 3% low and 37% (76 cases); Tauc gap 13% low and 23% (31 cases, and 1 with no value). Over amorphous materials of all sorts, they were 1% high and 2% for 50 bond lengths, and 1% high and 13% for 53 coordination numbers. No formation energy or thermal conductivity was compared.", "properties": {"density": {"bar": "met", "least_change_taken_as_resolved": "12%"}, "Young's modulus": {"bar": "missed, with an error in a change of 21% (23% among films), against a bar of 11% and 64% for predicting no change", "least_change_taken_as_resolved": "26%"}, "refractive index": {"bar": "missed, with an error in a change of 4.1% among films, against a bar of 3.5% and 19% for predicting no change", "least_change_taken_as_resolved": "7%"}, "dielectric constant κ": {"bar": "missed, with an error in a change of 37% (45% among films), against a bar of 15% and 90% for predicting no change", "least_change_taken_as_resolved": "57%"}, "Tauc gap": {"bar": "missed, with an error in a change of 23%, against a bar of 9% and 39% for predicting no change", "least_change_taken_as_resolved": "26%"}, "mean bond length": {"bar": "missed, with an error in a change of 2.7% among films, against a bar of 2% and 22% for predicting no change", "least_change_taken_as_resolved": "4%"}, "mean coordination number": {"bar": "missed, with an error in a change of 13% (15% among films), against a bar of 10% and 69% for predicting no change", "least_change_taken_as_resolved": "17%"}}}, "atoms_in_the_cell": {"Al": 10, "Hf": 13, "O": 67, "Ti": 13}, "density_g_per_cm3": 5.882, "youngs_modulus_gpa": 147.395, "mean_coordination": 5.667, "mean_bond_length_angstrom": 1.991, "formation_energy_ev_per_atom": -3.422, "static_dielectric_constant": 18.019, "refractive_index": 2.088, "tauc_gap_ev": 4.144, "bulk_modulus_gpa": 135.632, "shear_modulus_gpa": 55.879, "electronic_dielectric_constant": 4.191, "hse06_gap_between_levels_at_gamma_ev": 3.825, "failures": [], "structure_from_the_learned_potential": {"cubic_cell_side_angstrom": 10.664, "positions_angstrom": {"Al": [[0.7, 8.628, 8.108], [7.49, 7.496, 8.63], [7.058, 7.537, 3.109], [5.275, 1.275, 9.237], [1.27, 5.494, 1.124], [4.643, 9.258, 8.919], [5.971, 1.919, 1.789], [1.421, 5.548, 8.273], [2.732, 7.652, 6.29], [7.806, 2.286, 7.297]], "Hf": [[3.264, 10.556, 6.564], [9.832, 0.314, 2.284], [3.523, 7.045, 3.192], [6.028, 8.591, 6.186], [1.84, 8.488, 0.824], [6.463, 5.349, 6.47], [9.421, 8.373, 0.382], [6.321, 4.228, 9.59], [1.306, 1.756, 4.894], [6.64, 0.364, 4.437], [7.895, 0.202, 9.937], [0.531, 1.265, 8.195], [8.496, 3.367, 1.249]], "O": [[5.546, 6.882, 2.389], [10.663, 0.721, 6.165], [1.778, 8.187, 2.961], [0.786, 0.428, 3.514], [8.388, 4.551, 5.864], [2.554, 3.357, 4.419], [6.279, 4.442, 4.504], [4.034, 8.835, 3.916], [0.516, 8.355, 9.825], [1.557, 4.442, 6.759], [7.631, 1.983, 5.557], [2.811, 10.153, 1.782], [5.253, 10.435, 5.841], [8.342, 7.359, 1.842], [9.596, 2.682, 7.473], [6.111, 8.542, 8.248], [2.143, 3.911, 0.97], [3.003, 0.65, 4.674], [8.29, 8.99, 9.402], [10.596, 5.948, 5.366], [6.947, 1.209, 8.4], [8.716, 0.215, 3.963], [0.177, 9.619, 1.271], [1.778, 2.413, 9.284], [2.62, 6.425, 5.021], [1.546, 10.189, 8.015], [0.115, 7.045, 1.355], [9.846, 1.966, 1.305], [10.014, 8.585, 6.948], [7.744, 7.123, 6.797], [9.711, 0.675, 9.305], [2.754, 6.653, 1.261], [4.205, 0.24, 8.322], [4.677, 2.908, 8.793], [0.063, 3.391, 4.916], [4.573, 4.638, 0.015], [6.691, 8.914, 4.13], [4.463, 4.139, 6.258], [8.665, 6.707, 9.815], [3.96, 5.108, 3.238], [7.781, 9.99, 6.166], [6.843, 3.701, 7.661], [0.89, 5.554, 9.986], [8.446, 3.865, 9.832], [2.953, 4.699, 8.757], [9.836, 8.568, 4.478], [0.871, 5.364, 2.987], [1.702, 7.187, 7.645], [10.213, 5.37, 7.963], [5.567, 0.267, 2.279], [2.339, 1.84, 6.806], [4.159, 1.56, 0.228], [8.264, 6.615, 4.125], [8.364, 10.088, 1.104], [5.304, 6.803, 5.725], [5.768, 10.346, 10.155], [3.933, 8.61, 7.209], [8.834, 4.356, 3.086], [5.258, 1.944, 4.441], [2.039, 9.136, 5.584], [6.848, 4.741, 1.016], [4.976, 3.245, 2.3], [6.864, 2.093, 0.251], [3.609, 8.994, 10.368], [9.878, 4.876, 1.028], [7.417, 2.268, 2.832], [6.385, 5.95, 8.617]], "Ti": [[4.495, 3.493, 4.253], [2.456, 9.726, 3.722], [9.378, 7.252, 5.628], [3.053, 3.27, 10.319], [9.595, 6.093, 2.67], [3.26, 3.482, 7.42], [9.677, 5.249, 9.786], [5.151, 5.036, 1.682], [1.491, 4.942, 4.637], [7.76, 3.453, 4.341], [4.367, 10.511, 0.895], [10.082, 4.192, 6.498], [9.466, 10.051, 5.544]]}}, "structure_relaxed_by_dft": {"cubic_cell_side_angstrom": 10.655, "positions_angstrom": {"Al": [[0.692, 8.626, 8.111], [7.479, 7.477, 8.625], [7.057, 7.52, 3.114], [5.278, 1.268, 9.24], [1.267, 5.482, 1.128], [4.638, 9.239, 8.917], [5.937, 1.919, 1.763], [1.42, 5.544, 8.273], [2.729, 7.653, 6.297], [7.794, 2.278, 7.281]], "Hf": [[3.275, 10.558, 6.557], [9.819, 0.312, 2.277], [3.53, 7.055, 3.197], [6.028, 8.59, 6.182], [1.826, 8.475, 0.828], [6.458, 5.346, 6.461], [9.397, 8.362, 0.386], [6.312, 4.205, 9.571], [1.305, 1.764, 4.885], [6.629, 0.36, 4.405], [7.887, 0.196, 9.924], [0.534, 1.265, 8.186], [8.483, 3.362, 1.247]], "O": [[5.543, 6.874, 2.392], [0.015, 0.729, 6.155], [1.786, 8.188, 2.967], [0.786, 0.443, 3.499], [8.374, 4.55, 5.853], [2.564, 3.366, 4.437], [6.27, 4.446, 4.494], [4.052, 8.863, 3.866], [0.502, 8.344, 9.825], [1.555, 4.446, 6.758], [7.636, 1.974, 5.541], [2.777, 10.166, 1.755], [5.254, 10.43, 5.828], [8.326, 7.336, 1.838], [9.581, 2.683, 7.466], [6.101, 8.519, 8.248], [2.143, 3.903, 0.988], [3.003, 0.663, 4.672], [8.276, 8.969, 9.392], [10.595, 5.952, 5.372], [6.94, 1.2, 8.387], [8.703, 0.219, 3.955], [0.162, 9.587, 1.291], [1.774, 2.402, 9.297], [2.624, 6.435, 5.023], [1.544, 10.18, 8.014], [0.115, 7.034, 1.373], [9.833, 1.96, 1.279], [10.014, 8.582, 6.938], [7.738, 7.12, 6.791], [9.705, 0.647, 9.278], [2.751, 6.644, 1.267], [4.208, 0.235, 8.321], [4.667, 2.897, 8.789], [0.071, 3.402, 4.922], [4.572, 4.624, 0.008], [6.699, 8.905, 4.124], [4.463, 4.157, 6.26], [8.647, 6.686, 9.813], [3.955, 5.11, 3.238], [7.782, 9.98, 6.167], [6.823, 3.686, 7.639], [0.887, 5.547, 9.986], [8.433, 3.855, 9.82], [2.945, 4.685, 8.757], [9.818, 8.574, 4.466], [0.867, 5.356, 2.995], [1.698, 7.19, 7.648], [10.207, 5.368, 7.959], [5.562, 0.267, 2.284], [2.334, 1.847, 6.804], [4.178, 1.554, 0.248], [8.264, 6.597, 4.122], [8.351, 10.08, 1.101], [5.307, 6.805, 5.692], [5.76, 10.325, 10.154], [3.936, 8.608, 7.204], [8.836, 4.334, 3.091], [5.271, 1.956, 4.436], [2.066, 9.133, 5.564], [6.839, 4.726, 1.019], [4.956, 3.245, 2.298], [6.837, 2.101, 0.225], [3.608, 8.976, 10.373], [9.876, 4.865, 1.027], [7.396, 2.261, 2.805], [6.382, 5.937, 8.603]], "Ti": [[4.491, 3.505, 4.241], [2.457, 9.739, 3.71], [9.375, 7.257, 5.626], [3.05, 3.258, 10.323], [9.594, 6.08, 2.666], [3.259, 3.484, 7.408], [9.664, 5.232, 9.774], [5.143, 5.038, 1.674], [1.502, 4.951, 4.648], [7.739, 3.439, 4.326], [4.354, 10.479, 0.908], [10.063, 4.193, 6.491], [9.459, 10.056, 5.541]]}}, "run_times": ["melt and quench on the learned potential PET-MAD-S 1.6 (with VASP's single points, to correct its pressure), 6 runs (98 to 103 atoms): 3,355 to 3,997 s each on 4 vCPUs (Intel Xeon).", "r²SCAN+rVV10 relaxation in VASP, 6 runs (98 to 103 atoms): 530 to 2,809 s each on 16 vCPUs (AMD EPYC).", "r²SCAN response to a field in VASP, 4 runs (98 to 103 atoms): 1,004 to 3,064 s each on 16 vCPUs (AMD EPYC, Intel Xeon).", "r²SCAN+rVV10 force constants in VASP, 4 runs (98 to 103 atoms): 624 to 1,112 s each on 16 vCPUs (AMD EPYC).", "r²SCAN+rVV10 elastic constants in VASP, 6 runs (98 to 103 atoms): 994 to 2,118 s each on 16 vCPUs (AMD EPYC).", "HSE06 levels in VASP, 4 runs (98 to 103 atoms): 188 to 284 s each on 16 vCPUs (AMD EPYC).", "r²SCAN optical spectrum in VASP, 4 runs (98 to 103 atoms): 661 to 1,071 s each on 16 vCPUs (AMD EPYC, Intel Xeon)."]}